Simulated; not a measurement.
{"formula": "Pt5InSn", "space_group": "P4/mmm", "property": "plasma frequency and Fermi velocity", "method": {"name": "r²SCAN", "program": "The DFT code and BoltzTraP2 26.3.1", "known_error": "In our tests on 28 metals, its plasma frequencies missed the measured ones by 13% in the median and were mostly too high, most of all in the magnets Fe and FeSn, at 1.7 and 2.6 times the measured."}, "notes": ["BoltzTraP2 interpolated the bands from 1014 irreducible k-points. The sums over the Fermi surface are at 300 K, without spin–orbit coupling. The plasma frequency is Drude's, unscreened. All electrons are taken to have one mean free path λ, which isn't calculated. Correlations that make electrons heavier are left out."], "values": {"plasma_frequency_eV": 4.6, "rms_fermi_velocity_1e5_m_per_s": 6.06, "resistivity_times_mean_free_path_1e-16_ohm_m2": 15.8, "lowest_plasma_frequency_eV": 4.36, "highest_plasma_frequency_eV": 4.72, "resistivity_times_mean_free_path_along_best_axis_1e-16_ohm_m2": 14.7, "resistivity_times_mean_free_path_along_worst_axis_1e-16_ohm_m2": 18.6}, "structure": {"cell": {"a": 3.994, "c": 7.691}, "sites": [["Pt", "1a", 0, 0, 0], ["Pt", "4i", 0, 0.5, 0.263], ["In", "1c", 0.5, 0.5, 0], ["Sn", "1b", 0, 0, 0.5]], "relaxed_in": "r²SCAN", "starting_structure": "a calculated one from the Alexandria database"}, "ground_state": {"method": "r²SCAN", "program": "dft", "energy_above_hull_meV_per_atom": 42, "magnetic_order": "none"}, "notes_on_the_results": {"notes": ["The plasma frequency is 4.72 eV in the ab plane and 4.36 along c, with a root mean square of 4.60. On their own k-mesh, these sums have 0.39 states per eV and atom at the Fermi level.", "The resistivity times λ is 14.7 × 10⁻¹⁶ Ω m² in the ab plane and 18.6 along c, with a harmonic mean of 15.8."]}, "run_times": {"this_property": ["r²SCAN single point with band energies, 2 runs (7 atoms, 384 k-points): 14 s (bands at 72 k-points) and 16 s (bands at 168 k-points) on 4 vCPUs (AMD EPYC).", "r²SCAN single point with band energies, 5 runs (7 atoms, 384 k-points): from 11 s (bands at 405 k-points) to 15 s (bands at 1,014 k-points) on 16 vCPUs (AMD EPYC), summing to 63 s.", "BoltzTraP2, band interpolation and Boltzmann transport, 4 runs (7 atoms, 6 bands): from 6 s (72 irreducible k-points) to 11 s (1,014 irreducible k-points) on 4 vCPUs (AMD EPYC), summing to 33 s.", "Together these used 21 vCPU-minutes."]}}